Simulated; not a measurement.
{"formula": "MnPO4", "space_group": "Pnma", "property": "core-level shift in X-ray photoemission", "of": {"line": "P 2p", "reference": "CoP, in space group 62"}, "method": {"name": "r²SCAN without a U or spin–orbit coupling, with a core electron taken out of one atom in a supercell of 96 atoms, and the valence electrons relaxed (ΔSCF). Our own script subtracts the reference crystal's result", "program": "VASP 6.6.1, with our DFT code and pydefect 0.10.1 for a charged supercell's images", "known_error": "Our only tests on magnets were ten lines of Fe, Co, Ni, NiO, Co₃Sn₂S₂, CuBi₂O₄ and VN (to which r²SCAN gives moments), of which divalent Cu's lay 1.5 eV below the measured one, and the others from 0.7 below to 0.4 above, while in ionic oxides without moments most lines were about 1 eV too high."}, "notes": ["The spins were started in the crystal's antiferromagnetic order, but without its U. The reference, CoP, is calculated with no moments allowed, so any shift includes what the moments themselves do.", "The hole leaves the supercell charged. The screening part includes a correction of +0.45 eV for its periodic images, with the electrons' permittivity of 3.7 to 5.0 that our DFT code gives in PBEsol+U.", "Where P is bonded to oxygen or fluorine, as here, its line is less sure than usual. In our tests on oxides, a second code's shifts differed from VASP's by 0.3 to 0.5 eV.", "Counted from the valence band's top, as the known error's measurements of such crystals are too, a shift tells as much of that top as of the atom's charge. Counted from the Fermi level, as most spectra are, the line would lie higher by up to that top's real distance from the conduction band. The top is r²SCAN's, whose error differs between kinds of state, so a small shift between two crystals with unlike tops may be the functional's.", "A positive shift is a higher binding energy than the reference's. The initial-state part is from the level's depth in the ground state, and the screening part is positive where the hole is screened less well than in the reference. Satellites, vibrations and surfaces are left out.", "The level's depth is from the crystal's own cell, and the screening part from two runs of the supercell with the same settings, with the hole and without. There the hole's atom is a species of its own, and the others may have softer PAW files.", "The reference was calculated at its measured structure.", "The remaining notes are on the crystal's structure and ground state.", "In our tests on oxides, the gap in r²SCAN with a U missed measured ones by 0.5 eV on average, and was about as often too wide as too narrow.", "r²SCAN+U can choose the wrong magnetic order, or give one to a crystal that really has none."], "values": {"binding_energy_from_the_valence_band_top_eV": 131.55, "binding_energy_shift_eV": 2.05, "initial_state_part_eV": -0.22, "screening_part_eV": 2.27, "counted_from": "the valence band's top", "reference_counted_from": "the Fermi level"}, "structure": {"cell": {"a": 9.681, "b": 5.941, "c": 4.812}, "sites": [["Mn", "4c", 0.2133, 0.25, 0.0839], ["P", "4c", 0.4023, 0.25, 0.6013], ["O", "4c", 0.0583, 0.25, 0.8505], ["O", "4c", 0.3773, 0.25, 0.2874], ["O", "8d", 0.1673, 0.5476, 0.2478]], "relaxed_in": "r²SCAN+U (U = 1.7 eV on Mn)", "starting_structure": "a calculated one from the Open Quantum Materials Database"}, "ground_state": {"method": "r²SCAN+U", "program": "our DFT code", "energy_above_hull_meV_per_atom": 16, "magnetic_order": "antiferromagnetic"}, "notes_on_the_results": {"notes": ["The remaining notes are on the crystal's structure and ground state.", "The crystal lies 16 meV per atom above another structure of this formula, one built by analogy with a form of MnAsO₄, in space group P2_1/c."]}, "run_times": {"this_property": ["Our DFT code, PBEsol+U DFPT permittivity and Born charges with their ground state (24 atoms, 90 k-points, 192-point k-mesh for the field's response in a reduced basis, spin-polarised): 4.1 min on 16 vCPUs (AMD EPYC).", "pydefect, image-charge correction: 2 s on 4 vCPUs (AMD EPYC).", "Its runs, timed or not, include those on its reference."]}}